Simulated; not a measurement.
{"formula": "SrTeO4", "space_group": "Pbcn", "property": "point defect", "of": {"defect": "La on Sr's site"}, "method": {"name": "r²SCAN supercell at one k-point, searched from several starting structures in PBEsol, corrected for its size, and set against HSE06's band edges", "program": "VASP 6.6.1, with our DFT code for the band edges and the permittivity, and pydefect 0.10.1 for the correction", "known_error": "Twenty donors' levels were 0.15 eV from measured ones on average, but the seven deeper than 0.1 eV were 0.4 off and the worst 1.4; formation energies were 0.5 eV off for Schottky and Frenkel pairs, nearly all in halides, and a like calculation of neutral oxygen vacancies was 0.8 eV off."}, "notes": ["Charges from +1 to −1 were calculated, in a supercell of 96 atoms whose images lie 11.2 Å apart. There, at one mean-value k-point, away from Γ, VASP relaxed eleven defect structures with PBEsol, and then, with r²SCAN, the best at each charge that the defect held. A relaxation stops, often at its first step in the second functional, once it is predicted to gain under 4 meV more in the first or 8 meV in the second, and that gain is counted. One that runs out of steps may have up to 50 meV left. The size correction (after Kumagai and Oba) uses a static permittivity of 7.2 to 12.7 by axis.", "The remaining notes are on the crystal's structure and ground state.", "The gap in r²SCAN is typically 20 to 30% too narrow, by our tests."], "caution": "Some of these results are doubtful; see the notes after them.", "structure": {"cell": {"a": 5.6, "b": 13.15, "c": 5.03}, "sites": [["Sr", "4c", 0, 0.1664, 0.25], ["Te", "4c", 0, 0.4302, 0.25], ["O", "8d", 0.1874, 0.4577, 0.5724], ["O", "8d", 0.2143, 0.3333, 0.1314]], "relaxed_in": "r²SCAN", "starting_structure": "a measured one from the Crystallography Open Database"}, "values": {"host_band_gap_eV": 4.32, "stable_charges": null, "transition_levels": [{"charges": "+1/0", "above_valence_band_eV": null, "below_conduction_band_eV": null}, {"charges": "0/-1", "above_valence_band_eV": null, "below_conduction_band_eV": null}], "formation_energy_with_fermi_level_at_valence_band_top_eV": {"+1": -2.51, "0": null, "-1": 5.0}, "formation_energy_with_fermi_level_in_mid_gap_eV": -0.35, "growth_for_these_energies": {"favours_the_defect": "most", "chemical_potentials_from_elements_at_0_K_eV": {"La": -8.46, "Sr": -6.21}, "in_equilibrium_with": ["O₂ gas at 1000 K and 1 bar", "solid La₂TeO₆ from the Materials Project", "solid La₂Te₄O₁₁ from the Materials Project"]}, "unpaired_electrons": {"+1": 0, "0": 1, "-1": 0}}, "ground_state": {"method": "r²SCAN", "program": "our DFT code", "energy_above_hull_meV_per_atom": 0, "magnetic_order": "none"}, "notes_on_the_results": {"notes": ["Aligned by the mean electrostatic potential, HSE06's valence-band top lies 0.85 eV below r²SCAN's, and its conduction-band bottom 0.35 eV above r²SCAN's, whose gap is 3.12 eV with the supercell's settings. These values leave out spin–orbit coupling, which hardly changes the ground state's gap. Unless it is said below, a deep level stays put while those edges move, so its depth changes by that edge's shift.", "The charges' crossing (+1/−1) lies 3.75 eV above the valence-band top.", "At a charge of +1, it has 6 O at 2.41 to 2.53 Å, where Sr had 6 O at 2.50 to 2.57 Å. At a charge of −1, it has 6 O at 2.29 to 2.55 Å, where Sr had 6 O at 2.50 to 2.57 Å. At a charge of 0 the defect has the localised electron. 28% of its orbital is on one Te, with 65% in all on six O nearby. The Te's 6 bonds to O, of 1.84 to 2.04 Å, lengthen by between 0.03 and 0.30 Å.", "The following capture's numbers are only for information, and aren't settled, since the energy of one of its two charges isn't. At a charge of 0 the defect can capture a hole from the valence-band top, which frees 3.21 eV. The atoms then move, by 2.9 amu^½ Å in mass-weighted distance, and give 1.64 eV to phonons, so the emission peaks at 1.57 eV. Of that relaxation, 0.35 eV is the correction for the cell's size, mostly for the ions' polarisation beyond it. The motion and its forces are only those within the cell. By the forces that set off that motion, the phonons' mean energy is 57 meV, and so the Huang–Rhys factor is 29. That makes the band 0.72 eV wide at half its height in the cold, and 0.81 eV at 300 K. The two states' parabolas cross 0.37 eV up, which is the classical barrier to capture without light. Any error in HSE06's gap passes into these energies.", "Where La has a partly filled d or f shell, its levels are less sure, since r²SCAN misplaces such a shell. At a charge of −1 the extra electrons spread widely from each of the search's usual starting structures that settled in PBEsol, whose conduction band lies too low. So four distorted starting structures were relaxed again at a k-point where that band lies 0.38 eV higher. The lowest structure that kept those electrons localised was relaxed in r²SCAN at the usual k-point, and kept them there too.", "At a charge of 0 the electron is loosely trapped. In our tests such ones came out up to 1.1 eV deeper than in HSE06, so that charge's energy and levels aren't settled.", "These numbers aren't settled, and are only for information. The charges that came out stable are +1, 0 and −1. With the Fermi level at the valence-band top, the formation energy came out at 0.70 eV at a charge of 0. A localised carrier's energy is from an orbital of the distorted cell without it, and moves with its band edge from r²SCAN to HSE06. Counted from the valence-band top, the runs put the level (+1/0) at 3.21 eV and the level (0/−1) at 4.30 eV.", "O₂ is taken as no richer than at 1000 K and 1 bar, and all else is at 0 K. With the Fermi level less than 2.51 eV above the valence-band top its energy is below zero, so it would form until it had pushed the Fermi level back.", "Only the nearest neighbours are listed, so longer bonds may be left out. HSE06 often makes so wide a gap too narrow, by a few tenths of an eV or, in the widest, by over 2 eV, so levels may lie further from one edge or both than is given, and one just inside the true gap may be missed. The edges' error also passes into the formation energies of charged states, and of those with a shallow or localised carrier."]}, "run_times": {"this_property": ["Our DFT code, r²SCAN single point (24 atoms, 24 k-points): 13 s on 4 vCPUs (Intel Xeon 6975P-C).", "Our DFT code, HSE06 single point with band energies (24 atoms, 18 k-points, bands at 1 k-point): 83 s on 16 vCPUs (AMD EPYC).", "Our DFT code, r²SCAN single point with band energies (24 atoms, 64 k-points, bands at 4 k-points): 21 s on 4 vCPUs (AMD EPYC).", "Our DFT code, r²SCAN DFPT Γ-point phonons, permittivity and Born charges with their ground state (24 atoms, 24 k-points, further k-points of its own for the field's response): 5.6 min on 4 vCPUs (Intel Xeon Platinum 8259CL).", "pydefect, finite-size charge corrections, 19 runs: 2 to 4 s each on 4 vCPUs (AMD EPYC), summing to 49 s.", "Its runs, timed or not, include those on the perfect crystal, and any on an element, but not those behind its hull of competing phases."]}}